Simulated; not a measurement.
{"formula": "SrRhPtGe2", "space_group": "I-4m2", "property": "Bader charges", "method": {"name": "r²SCAN, with Bader's analysis of the density", "program": "our DFT code", "known_error": "In our tests on over 100 crystals, our DFT code's and VASP's mean charges of an element differed by 0.01 e in the median, and by about 0.3 e at most, in perchlorates, where our DFT code's match a calculation with all the electrons."}, "notes": ["A Bader charge is not an oxidation state: in a salt it's usually smaller, and in an alloy it also counts how the atoms share the space.", "Our own script averages the atoms' charges, and gives any maximum of the density on a bond between two like atoms of a non-metal or metalloid to those atoms.", "Electrons between the atoms, as in an electride, count as an atom's unless the density has a maximum there.", "The values leave out spin–orbit coupling."], "caution": "The crystal's structure or ground state is in some doubt; see the notes after the results.", "values": {"mean_charges_e": {"Sr": 1.41, "Rh": -0.49, "Pt": -0.93, "Ge": 0.0}, "mean_basin_volumes_Å3": {"Sr": 17.7, "Rh": 19.5, "Pt": 22.6, "Ge": 18.3}}, "structure": {"cell": {"a": 4.218, "c": 10.843}, "sites": [["Sr", "2a", 0, 0, 0], ["Rh", "2c", 0, 0.5, 0.25], ["Pt", "2d", 0, 0.5, 0.75], ["Ge", "4e", 0, 0, 0.3725]], "relaxed_in": "r²SCAN", "starting_structure": "a calculated one from the Alexandria database"}, "ground_state": {"method": "r²SCAN", "program": "our DFT code", "energy_above_hull_meV_per_atom": 52, "magnetic_order": "none"}, "notes_on_the_results": {"notes": ["The remaining notes are on the crystal's structure and ground state.", "Another structure of this formula, one built by analogy with a form of SrRhPtSn₂, in space group P4/nmm, lies 46 meV per atom below the crystal."]}, "run_times": {"this_property": ["Our DFT code, r²SCAN single point with Bader charges (5 atoms, 864 k-points): 23 s on 4 vCPUs (Intel Xeon)."]}}